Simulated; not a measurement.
{"material": "amorphous SiO₂/largely crystalline HfO₂ with an oxide layer of 50% Eu and 50% Nb", "family": "dipole layers between amorphous silica and largely crystalline hafnia", "design": {"dopant": "Eu", "codopant": "Nb", "share": 50}, "added_cations_1e14_per_cm2": {"Eu": 3.63, "Nb": 3.63}, "method": "Learned potentials made this structure. NEP89 quenched the two films, and PET-MAD relaxed them, and then, with every mass set to 25 u, melted the middle of the stack at 5000 K, held it at 3200 K for 4.5 ps, cooled it to 1400 K in 9 ps and then to 100 K, and relaxed it. r²SCAN in VASP at 420 eV (PAW, Γ point, dipole correction) then relaxed it for up to 12 steps, towards 0.12 eV/Å. Atoms tagged 0 stayed where the potentials put them, and those tagged 2 moved as one body. A threshold shift is the vacuum step of a blank, which is the same stack with a layer of HfO₂, less this stack's. The learned potential is poor for open 4f shells, so it melted Y in place of Eu, and only the DFT relaxation tells the two apart. There Eu is trivalent, with its 4f electrons held in the core, so their levels are left out of the gap. Our DFT code has no PAW file of Eu, Gd or Yb with 4f in the core, so VASP calculated these cells. The undoped ones are our DFT code's.", "check_against_measurements": "This method missed its check: for six elements, differences between mean shifts were 0.32 V off, where 0.25 was allowed and predicting no change gives 0.44. That supports a large change's direction, and not its size. The other quantities are unchecked. No measured shift was compared for Eu. No measured shift was compared for Nb.", "limits": "There is no silicon channel, gate metal or fixed charge, and the layer was put at the interface by hand. The potentials have no explicit long-range electrostatics. PET-MAD's energies favour large dipoles more than r²SCAN's do, so it probably exaggerates differences between layers. The slab's free faces can set its gap. The melt's height is fixed by an assumed volume for each oxide, which the added thickness mostly repeats.", "note": "This is one small glass. Its step scatters from glass to glass by 0.6 to 1.2 V, depending on the layer, so only the mean of many is a prediction. A state's shares are of its weight inside VASP's PAW spheres, and another division would give other shares.", "zero_of_the_shifts": "The blank only adds HfO₂ to HfO₂, which should shift nothing, yet its vacuum step lies 0.26 ± 0.05 V from that of the stack with no layer, for an unknown cause. So the zero of these shifts is unsure by about that much, and those from the blank were mostly more negative than the measured ones. This layer's mean shift is negative from the blank and positive from the stack with no layer, so the calculation doesn't show which way it moves a threshold.", "threshold_shift_of_all_cells_V": {"mean": -0.213, "standard_error": 0.067, "cells": 127, "mean_from_the_stack_with_no_layer": 0.052}, "r2SCAN": {"vacuum_step_hafnia_less_silica_eV": -0.53, "slab_gap_eV": 3.099, "highest_filled_state_shares": {"O": 0.93, "Si": 0.0, "Hf": 0.07, "Nb": 0.0, "Eu": 0.0}, "lowest_empty_state_shares": {"O": 0.14, "Si": 0.0, "Hf": 0.05, "Nb": 0.79, "Eu": 0.01}, "threshold_shift_V": -0.386, "largest_force_left_eV_per_angstrom": 0.357, "dopants": {"Eu": {"effective_coordination_number": 5.52, "oxygen_bond_angstrom": 2.33, "share_of_its_oxygens_on_Si": 0.24, "share_of_its_oxygens_on_Hf": 0.76}, "Nb": {"effective_coordination_number": 4.89, "oxygen_bond_angstrom": 1.953, "share_of_its_oxygens_on_Si": 0.26, "share_of_its_oxygens_on_Hf": 0.53}}, "Si_O_Si_bridges": 43, "oxygens_on_one_Si": 10, "O_O_bonds": 0}, "structure_from_the_learned_potentials": {"cell_angstrom": [10.5, 10.5, 30.0], "elements": "O O O O O O O O O O Si O O Si O Si O Si Si Si O O Si O Si Si O O O O O O O O O Si Si Si Si O O O O Si Si Si Si O O O O O O Si O Si Si Si O Si Si O O O Si O O O O O O O O O Hf O O Hf O O O O Hf Hf O Hf Hf O O O O O O O Hf Hf Hf O O O Hf O O O O Hf O O O O O Hf Hf O O O O Hf O O O Hf Hf O O Hf Hf O O O Hf O Hf O O Hf Hf O Hf O Hf O O O O O O O O Nb Eu Eu O O O Nb Eu O Nb O O Eu O O O O O Nb", "tags": "111111010110011001101100110001111110100000001100101011010100010101000000212212122222111121121111122112211112221212222211212122112222211111212211111111111111111111111111", "positions_angstrom": [[1.674, 6.317, 12.148], [5.6, 7.518, 10.995], [7.569, 8.952, 12.312], [1.236, 0.512, 10.234], [9.635, 4.948, 11.366], [10.012, 3.651, 13.764], [4.453, 9.65, 6.937], [8.085, 2.973, 12.2], [8.537, 1.467, 6.488], [8.589, 7.239, 10.581], [3.153, 5.729, 12.014], [7.376, 3.233, 5.175], [0.946, 4.693, 7.177], [3.728, 2.711, 12.476], [5.931, 0.012, 10.721], [6.876, 3.673, 9.098], [5.668, 2.308, 6.7], [6.785, 2.459, 13.045], [1.461, 2.116, 10.483], [7.638, 4.477, 6.216], [7.446, 4.812, 10.086], [6.971, 2.124, 9.592], [7.037, 1.801, 5.96], [3.736, 7.984, 8.996], [9.615, 3.534, 12.184], [10.398, 10.287, 9.677], [4.227, 7.091, 6.589], [0.634, 2.072, 6.768], [2.06, 8.692, 7.07], [9.38, 9.886, 10.85], [5.081, 1.113, 15.33], [3.795, 5.792, 10.505], [6.916, 0.836, 13.069], [0.226, 2.6, 11.44], [9.915, 8.066, 12.728], [10.15, 5.696, 7.201], [8.948, 8.493, 11.531], [1.544, 3.213, 7.506], [5.978, 0.838, 9.347], [6.539, 0.26, 5.583], [0.088, 8.867, 8.902], [5.784, 6.479, 8.565], [7.687, 3.846, 7.714], [4.573, 2.698, 7.826], [5.373, 7.65, 12.606], [4.729, 6.912, 9.746], [0.469, 8.68, 7.32], [9.09, 5.178, 6.075], [5.158, 9.288, 12.871], [5.279, 3.87, 8.74], [4.002, 6.825, 12.951], [10.352, 9.984, 6.545], [2.924, 2.33, 11.121], [6.408, 10.114, 12.198], [9.738, 0.863, 8.675], [2.536, 3.628, 17.251], [5.798, 6.813, 6.958], [8.827, 5.689, 10.163], [4.536, 1.378, 8.782], [9.944, 0.983, 7.075], [3.575, 8.362, 7.407], [6.324, 7.018, 13.74], [6.461, 5.6, 6.129], [3.334, 4.288, 12.743], [6.073, 9.755, 6.8], [5.36, 2.751, 12.273], [9.519, 5.755, 8.694], [6.605, 8.215, 6.648], [3.15, 3.108, 7.165], [6.627, 10.364, 8.215], [1.504, 2.949, 9.094], [10.481, 7.232, 6.803], [4.654, 1.39, 23.008], [2.318, 9.388, 13.673], [1.152, 8.111, 24.397], [1.149, 9.365, 22.814], [2.646, 8.074, 20.235], [6.401, 5.526, 23.297], [4.503, 8.858, 15.512], [1.154, 6.639, 23.009], [6.4, 4.152, 24.767], [8.148, 9.367, 22.814], [9.902, 5.528, 23.297], [4.654, 2.859, 24.399], [3.915, 2.82, 17.118], [1.342, 7.664, 13.615], [1.177, 4.197, 20.625], [8.33, 4.982, 19.03], [8.151, 6.642, 23.007], [10.078, 8.086, 20.66], [2.745, 2.902, 20.976], [1.155, 4.113, 22.817], [10.149, 2.917, 20.404], [7.75, 7.66, 19.457], [4.0, 9.17, 17.449], [1.26, 9.38, 20.692], [2.878, 1.396, 19.634], [2.904, 1.712, 24.825], [2.901, 4.152, 24.776], [1.218, 0.266, 19.145], [9.595, 6.56, 19.436], [9.897, 1.713, 24.824], [2.904, 6.963, 24.825], [1.024, 5.786, 19.178], [9.866, 5.308, 21.184], [7.936, 8.759, 17.451], [6.138, 9.709, 17.893], [6.401, 9.403, 24.772], [8.152, 1.395, 22.999], [4.652, 6.641, 23.006], [2.732, 0.211, 21.218], [9.899, 0.277, 23.298], [4.559, 3.974, 20.764], [6.4, 6.96, 24.824], [9.902, 6.963, 24.823], [4.658, 9.366, 22.812], [4.649, 4.114, 22.816], [2.901, 0.277, 23.297], [8.37, 10.263, 18.899], [4.988, 2.179, 19.906], [1.151, 1.39, 23.014], [3.034, 6.513, 19.103], [4.653, 8.111, 24.397], [9.595, 2.239, 16.787], [2.902, 9.404, 24.766], [8.152, 2.861, 24.393], [8.252, 3.833, 20.694], [6.558, 10.409, 20.871], [8.152, 4.119, 22.811], [6.406, 1.71, 24.822], [8.151, 8.111, 24.398], [9.9, 4.154, 24.768], [6.404, 0.274, 23.296], [2.923, 5.406, 21.077], [2.746, 0.046, 16.277], [1.01, 6.727, 16.662], [8.354, 9.272, 20.709], [2.405, 6.779, 15.092], [1.152, 2.862, 24.401], [4.557, 5.093, 19.146], [2.903, 5.524, 23.302], [9.897, 9.404, 24.77], [9.862, 0.075, 21.149], [6.598, 2.003, 17.53], [6.437, 4.795, 21.104], [10.223, 5.036, 16.483], [4.662, 7.275, 17.855], [2.595, 5.253, 17.226], [5.645, 4.715, 16.366], [3.563, 10.468, 14.685], [6.417, 5.828, 18.207], [4.711, 6.589, 15.461], [2.264, 7.969, 17.647], [3.272, 1.627, 13.579], [7.118, 7.155, 16.511], [5.644, 2.713, 16.166], [8.34, 7.793, 14.531], [8.415, 9.45, 15.733], [6.233, 0.783, 19.192], [4.23, 0.193, 18.785], [10.462, 7.367, 15.062], [9.808, 1.418, 18.91], [9.847, 7.59, 17.717], [7.672, 2.142, 19.83], [1.798, 3.062, 18.616], [6.783, 3.042, 14.543], [1.676, 3.168, 15.912], [10.348, 3.438, 15.667]]}, "structure_after_r2SCAN": {"cell_angstrom": [10.5, 10.5, 30.0], "elements": "O O O O O O O O O O Si O O Si O Si O Si Si Si O O Si O Si Si O O O O O O O O O Si Si Si Si O O O O Si Si Si Si O O O O O O Si O Si Si Si O Si Si O O O Si O O O O O O O O O Hf O O Hf O O O O Hf Hf O Hf Hf O O O O O O O Hf Hf Hf O O O Hf O O O O Hf O O O O O Hf Hf O O O O Hf O O O Hf Hf O O Hf Hf O O O Hf O Hf O O Hf Hf O Hf O Hf O O O O O O O O Nb Eu Eu O O O Nb Eu O Nb O O Eu O O O O O Nb", "tags": "111111010110011001101100110001111110100000001100101011010100010101000000212212122222111121121111122112211112221212222211212122112222211111212211111111111111111111111111", "positions_angstrom": [[1.608, 6.268, 12.102], [5.581, 7.513, 10.998], [7.552, 8.949, 12.313], [1.244, 0.493, 10.218], [9.647, 4.944, 11.32], [10.08, 3.703, 13.689], [4.453, 9.65, 6.937], [8.086, 2.994, 12.183], [8.537, 1.467, 6.488], [8.557, 7.243, 10.576], [3.106, 5.734, 11.978], [7.376, 3.233, 5.175], [0.946, 4.693, 7.177], [3.73, 2.73, 12.464], [5.923, 0.006, 10.714], [6.876, 3.673, 9.098], [5.668, 2.308, 6.7], [6.783, 2.479, 13.015], [1.456, 2.101, 10.475], [7.638, 4.477, 6.216], [7.435, 4.82, 10.076], [6.973, 2.123, 9.582], [7.037, 1.801, 5.96], [3.736, 7.984, 8.996], [9.62, 3.536, 12.141], [10.389, 10.285, 9.679], [4.227, 7.091, 6.589], [0.634, 2.072, 6.768], [2.06, 8.692, 7.07], [9.338, 9.892, 10.822], [5.101, 1.122, 15.32], [3.771, 5.784, 10.474], [6.918, 0.854, 13.038], [0.191, 2.564, 11.392], [9.936, 8.082, 12.679], [10.15, 5.696, 7.201], [8.928, 8.499, 11.521], [1.544, 3.213, 7.506], [5.978, 0.838, 9.347], [6.539, 0.26, 5.583], [0.088, 8.867, 8.902], [5.784, 6.479, 8.565], [7.687, 3.846, 7.714], [4.573, 2.698, 7.826], [5.31, 7.662, 12.605], [4.723, 6.906, 9.747], [0.469, 8.68, 7.32], [9.09, 5.178, 6.075], [5.14, 9.305, 12.871], [5.279, 3.87, 8.74], [3.891, 6.902, 12.878], [10.352, 9.984, 6.545], [2.908, 2.341, 11.121], [6.399, 10.117, 12.198], [9.738, 0.863, 8.675], [2.595, 3.652, 17.244], [5.798, 6.813, 6.958], [8.815, 5.699, 10.153], [4.536, 1.378, 8.782], [9.944, 0.983, 7.075], [3.575, 8.362, 7.407], [6.224, 7.002, 13.745], [6.461, 5.6, 6.129], [3.352, 4.312, 12.732], [6.073, 9.755, 6.8], [5.36, 2.755, 12.234], [9.519, 5.755, 8.694], [6.605, 8.215, 6.648], [3.15, 3.108, 7.165], [6.627, 10.364, 8.215], [1.504, 2.949, 9.094], [10.481, 7.232, 6.803], [4.74, 1.463, 22.971], [2.282, 9.378, 13.684], [1.238, 8.184, 24.36], [1.235, 9.438, 22.777], [2.704, 8.169, 20.129], [6.487, 5.6, 23.26], [4.5, 8.878, 15.549], [1.24, 6.713, 22.973], [6.486, 4.225, 24.73], [8.234, 9.44, 22.778], [9.987, 5.602, 23.26], [4.74, 2.933, 24.362], [3.972, 2.814, 17.205], [1.322, 7.65, 13.576], [1.248, 4.266, 20.61], [8.472, 5.017, 19.023], [8.237, 6.716, 22.97], [10.184, 8.173, 20.61], [2.814, 2.981, 20.933], [1.241, 4.187, 22.78], [10.226, 2.998, 20.412], [7.848, 7.705, 19.483], [4.027, 9.208, 17.486], [1.345, 9.465, 20.673], [2.957, 1.469, 19.607], [2.989, 1.785, 24.788], [2.987, 4.226, 24.739], [1.328, 0.313, 19.125], [9.681, 6.624, 19.436], [9.983, 1.786, 24.788], [2.99, 7.037, 24.788], [1.088, 5.829, 19.136], [9.956, 5.393, 21.169], [7.979, 8.792, 17.466], [6.177, 9.709, 17.892], [6.487, 9.477, 24.736], [8.238, 1.468, 22.962], [4.738, 6.715, 22.969], [2.821, 0.289, 21.186], [9.985, 0.35, 23.261], [4.622, 4.024, 20.747], [6.486, 7.034, 24.787], [9.988, 7.036, 24.786], [4.744, 9.439, 22.775], [4.735, 4.188, 22.779], [2.987, 0.351, 23.26], [8.429, 10.296, 18.887], [5.055, 2.23, 19.917], [1.237, 1.463, 22.977], [3.077, 6.552, 19.075], [4.739, 8.184, 24.36], [9.644, 2.212, 16.663], [2.988, 9.477, 24.729], [8.238, 2.934, 24.356], [8.348, 3.889, 20.682], [6.655, 10.453, 20.885], [8.238, 4.192, 22.774], [6.492, 1.783, 24.785], [8.237, 8.185, 24.361], [9.986, 4.228, 24.732], [6.49, 0.348, 23.26], [2.983, 5.482, 21.059], [2.75, 0.09, 16.327], [1.018, 6.744, 16.626], [8.454, 9.333, 20.702], [2.356, 6.717, 15.023], [1.238, 2.936, 24.364], [4.55, 5.095, 19.121], [2.988, 5.598, 23.265], [9.983, 9.478, 24.733], [9.947, 0.142, 21.12], [6.723, 2.006, 17.516], [6.512, 4.859, 21.019], [10.294, 5.036, 16.459], [4.699, 7.325, 17.904], [2.674, 5.282, 17.184], [5.668, 4.711, 16.381], [3.548, 10.464, 14.704], [6.488, 5.836, 18.272], [4.611, 6.56, 15.516], [2.323, 7.96, 17.554], [3.284, 1.659, 13.575], [7.171, 7.189, 16.549], [5.698, 2.712, 16.172], [8.298, 7.763, 14.551], [8.457, 9.473, 15.752], [6.305, 0.818, 19.186], [4.297, 0.246, 18.778], [10.476, 7.4, 15.039], [9.896, 1.494, 18.852], [9.887, 7.603, 17.69], [7.748, 2.215, 19.833], [1.805, 3.107, 18.591], [6.779, 3.092, 14.5], [1.789, 3.185, 15.874], [10.442, 3.439, 15.587]]}, "run_times": ["melt and quench of 2 cells with the learned potential PET-MAD, 64 runs (168 atoms): 2,501 to 6,194 s each on 4 vCPUs (AMD EPYC, Intel Xeon).", "r²SCAN relaxation in VASP, 128 runs (168 atoms): 1,434 to 18,487 s each on 16 vCPUs (AMD EPYC, Intel Xeon).", "HSE06 single point in VASP, 4 runs (168 atoms): 1,682 to 2,807 s each on 16 vCPUs (AMD EPYC, Intel Xeon)."]}